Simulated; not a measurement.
{"formula": "SrCa4O5", "space_group": "C2/m", "property": "point defect", "of": {"defect": "interstitial Ca"}, "method": {"name": "HSE06 supercell at one k-point, with the atoms held where r²SCAN left them after a search in PBEsol, and corrected for its size", "program": "VASP 6.6.1, with our DFT code for the band gap and the permittivities, and pydefect 0.10.1 for the correction"}, "notes": ["Charges from +2 to 0 were calculated, in a supercell of 80 atoms whose images lie 10.9 Å apart. There, at one mean-value k-point, away from Γ, VASP relaxed seven defect structures with PBEsol, and then, with r²SCAN, the best at each charge that the defect held. A relaxation stops, often at its first step in the second functional, once it is predicted to gain under 4 meV more in the first or 8 meV in the second, and that gain is counted. One that runs out of steps may have up to 50 meV left. The size correction (after Kumagai and Oba) uses a static permittivity of 15.0 to 16.1 by axis.", "Only its likeliest places were calculated, so a lower one may have been missed. Only the nearest neighbours are listed, so longer bonds may be left out.", "The remaining notes are on the crystal's structure and ground state.", "The gap in r²SCAN is typically 20 to 30% too narrow, by our tests."], "caution": "Some of these results are doubtful; see the notes after them.", "values": {"host_band_gap_eV": 5.16, "stable_charges": null, "transition_levels": [{"charges": "+2/0", "above_valence_band_eV": null, "below_conduction_band_eV": null}]}, "structure": {"cell": {"a": 11.429, "b": 3.44, "c": 8.452, "beta": 119.49}, "sites": [["Sr", "2a", 0, 0, 0], ["Ca", "4i", 0.1979, 0, 0.7962], ["Ca", "4i", 0.399, 0, 0.5952], ["O", "2c", 0, 0, 0.5], ["O", "4i", 0.2039, 0, 0.3082], ["O", "4i", 0.3951, 0, 0.1074]], "relaxed_in": "r²SCAN", "starting_structure": "a calculated one from the Alexandria database"}, "ground_state": {"method": "r²SCAN", "program": "our DFT code", "energy_above_hull_meV_per_atom": 20, "magnetic_order": "none"}, "notes_on_the_results": {"notes": ["VASP then ran HSE06 on two of the defect's structures and on the perfect cell, with the atoms held. Those are the states that were stable in r²SCAN or might become so, and the hybrid hasn't tested any other charge. The valence-band top is the perfect cell's highest level, moved by r²SCAN's step from its k-point to the true top, and the gap of 5.2 eV is HSE06's by our DFT code.", "As the Fermi level rises through the gap, the defect's charge seems to go from +2 to 0. (+2/0) isn't settled: at a charge of +1, the search for a trapped electron found only one that has at most a quarter of its orbital on any one atom, and whose depth this method can't give. Such a carrier can still be a small polaron that one atom shares with its neighbours. By r²SCAN or r²SCAN+rVV10, with the self-interaction taken out, most that we examined had over two thirds of their orbital on seven atoms. Whatever that state's energy, the charges +2 and 0 cross 4.87 eV above the valence-band top and 0.29 eV below the conduction-band bottom. The charge of 0 may not be stable at all, since the state at a charge of +1 may lie lower. No negative state was found to be stable in the gap.", "Counting from the valence-band top, the study from r²SCAN's energies, in the same gap, has (+2/0) unsettled at 4.68 eV. Not all of that study's levels are settled.", "At a charge of +2, it has 4 O at 2.13 Å and 3 Ca at 2.56 Å. At a charge of 0, it has 4 O at 2.18 to 2.21 Å and 4 Ca at 2.48 to 2.59 Å.", "No run was made at a negative charge, since the search stops where PBEsol shows no level of the defect's own for more electrons, so such a state isn't ruled out.", "HSE06 often makes so wide a gap too narrow, by a few tenths of an eV or, in the widest, by over 2 eV, so levels may lie further from one edge or both than is given, and one just inside the true gap may be missed."], "on_the_method": {"known_error": "This sort of defect wasn't checked systematically, but donors' levels deeper than 0.1 eV were 0.3 eV from measured ones on average, and anion vacancies' 0.5 eV."}}, "run_times": {"this_property": ["Our DFT code, r²SCAN single point (10 atoms, 81 k-points): 8 s on 4 vCPUs (AMD EPYC).", "Our DFT code, HSE06 single point (10 atoms, 36 k-points): 27 s on 16 vCPUs (AMD EPYC).", "Our DFT code, r²SCAN single point with band energies (10 atoms, 144 k-points, bands at 4 k-points): 10 s on 4 vCPUs (AMD EPYC).", "Our DFT code, r²SCAN DFPT Γ-point phonons, permittivity and Born charges with their ground state (10 atoms, 81 k-points, further k-points of its own for the field's response): 19 s on 16 vCPUs (AMD EPYC).", "pydefect, finite-size charge corrections, 13 runs: 1 to 4 s each on 4 vCPUs, summing to 30 s.", "Its runs, timed or not, include those on the perfect crystal, and the semilocal search for the defect's structures."]}}